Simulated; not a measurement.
{"formula": "Ag3Bi3ZrS8", "space_group": "R-3m", "property": "band gap under pressure", "method": {"name": "r²SCAN, from cells of slightly less and more volume with the shape and atoms relaxed, at 0 K", "program": "dft", "known_error": "In our tests of r²SCAN on nine mostly stiff crystals without moments, the gap's dE/d ln V was on average 1.0 eV from the measured one and its dE/dP 7 meV per GPa, though a soft crystal's error per GPa can be many times that."}, "notes": ["The slopes leave out spin–orbit coupling, which can change them.", "The remaining notes are on the crystal's structure and ground state.", "r²SCAN puts Cu's and Ag's filled d levels too high, so such a compound's gap is typically 0.6 to 1.1 eV too narrow, and can close.", "With spin–orbit coupling a gap in r²SCAN is usually too narrow, so it needn't be nearer the real one than the gap without."], "structure": {"cell": {"a": 7.983, "c": 18.95}, "sites": [["Ag", "9d", 0.5, 0, 0.5], ["Bi", "9e", 0.5, 0, 0], ["Zr", "3a", 0, 0, 0], ["S", "6c", 0, 0, 0.2462], ["S", "18h", 0.1545, 0.8455, 0.0785]], "relaxed_in": "r²SCAN", "starting_structure": "a calculated one from the Alexandria database"}, "values": {"gap_slope_with_pressure_meV_per_GPa": -28.2, "gap_slope_with_log_volume_eV": 1.6, "least_direct_gap_slope_with_log_volume_eV": 3.19, "hydrostatic_bulk_modulus_GPa": 56.8}, "ground_state": {"method": "r²SCAN", "program": "dft", "energy_above_hull_meV_per_atom": 24, "band_gap_eV": 1.06, "band_gap_with_spin_orbit_eV": 0.59, "magnetic_order": "none"}, "notes_on_the_results": {"notes": ["With 2% less and more volume (steps of 0.02 in ln V), and the shape and atoms relaxed, the pressure changes by +1.19 and −1.08 GPa, which is a bulk modulus of 56.8 GPa. Each 1% of volume changes a by 0.21% and c by 0.59%.", "The r²SCAN gap changes by −33 meV when squeezed and by +31 meV when stretched, so dE/d ln V is 1.60 eV and dE/dP is −28.2 meV per GPa.", "The least direct gap changes by −65 meV when squeezed and by +62 meV when stretched, so its dE/d ln V is 3.19 eV and its dE/dP is −56.2 meV per GPa."]}, "run_times": {"this_property": ["r²SCAN relaxation in a fixed cell, 5 runs (15 atoms, 5×5×5 k-mesh): from 8 s (2 steps) to 14 s (4 steps) on 16 vCPUs (AMD EPYC), summing to 56 s.", "r²SCAN single point with band energies, 3 runs (15 atoms, 3×3×3 k-mesh, bands at 15 k-points): 11 to 13 s each on 4 vCPUs (AMD EPYC), summing to 36 s.", "Together these used 17 vCPU-minutes."]}}